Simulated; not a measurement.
{"formula": "Fe2Rh5Al", "space_group": "Pbam", "property": "magnetic ground state among collinear orders", "method": {"name": "r²SCAN", "program": "dft", "known_error": "On metals of V to Ni other than oxides and halides in our tests, it told rightly whether a magnet has a net moment or is an antiferromagnet in 82 of 96, made strong magnets' net moments 14% too large on average, and gave moments to 13 of 22 that have no magnetic order. Its competing phases and elements may have used any of our builds. Put on one zero, their energies agreed within 0.13 meV per atom in nine of ten, but about one magnetic run in fifty ended in another state."}, "notes": ["The moments are spins alone, and a site's is that within a sphere whose radius is about 0.4 of its atom's shortest bond.", "A label such as Rh1 counts that element's sites, in the structure's order.", "The polarisation is averaged over about 0.1 eV.", "Moments that are too large can reverse the polarisation's sign, as they do in iron.", "r²SCAN puts the magnetic metals Cr, Fe and Co too low in energy beside many of their compounds, so one that has been made can seem unstable, most of all where that element is among its competing phases.", "In our tests r²SCAN made most magnetic metals' net moments too large, a few by over half. A weak moment can be several times too large, and even a large one may not be real."], "caution": "Some of these results are doubtful; see the notes after them.", "values": {"magnetic_order": "ferromagnetic", "kind_of_order_is_decided_in_this_method": true, "net_moment_μB_per_formula_unit": 9.64, "magnetisation_T": 1.04, "site_moments_μB": {"Fe": 3.41, "Rh1": 0.71, "Rh2": 0.59, "Rh3": 0.68, "Al": -0.06}, "spin_polarisation_at_fermi_level_percent": 10, "list_of_orders": [{"order": "parallel spins", "energy_meV_per_magnetic_atom": 0}, {"order": "spins opposed in none of the Fe–Fe pairs at 3.24 Å, none at 3.52 Å and half at 4.07 Å", "energy_meV_per_magnetic_atom": 58}, {"order": "spins opposed in all of the Fe–Fe pairs at 3.24 Å, none at 3.52 Å and none at 4.07 Å", "energy_meV_per_magnetic_atom": 86}, {"order": "spins opposed in none of the Fe–Fe pairs at 3.24 Å, all at 3.52 Å and none at 4.07 Å", "energy_meV_per_magnetic_atom": 90}]}, "structure": {"cell": {"a": 5.223, "b": 10.157, "c": 4.071}, "sites": [["Fe", "4g", 0.1673, 0.134, 0], ["Rh", "2b", 0, 0, 0.5], ["Rh", "4g", 0.1772, 0.3878, 0], ["Rh", "4h", 0.1151, 0.7372, 0.5], ["Al", "2d", 0, 0.5, 0.5]], "relaxed_in": "r²SCAN", "starting_structure": "a calculated one from the Alexandria database"}, "ground_state": {"method": "r²SCAN", "program": "dft", "energy_above_hull_meV_per_atom": 51}, "notes_on_the_results": {"notes": ["By their coarse meshes of k-points, the list's energies can be several meV off.", "This is the lowest state found from 15 collinear starts. The list's distances and energies, per Fe, are from rougher runs with fewer k-points, on the structure relaxed from parallel spins. With the two compared states relaxed and with the full k-points, the best other state of short period (spins opposed in none of the pairs at 3.24 Å, none at 3.52 Å and all at 4.07 Å) lies 74 meV per Fe higher. An order that turns over less often, as with two layers up and two down, or unevenly, as with one spin in four, lies closer to parallel spins, at +58 meV per Fe in the rougher runs, but isn't counted as the best other state. The list leaves out further states, from +90 up.", "The ground state leaves out spin–orbit coupling, which is strong on Rh, and can change or remove the moments, and with them the order and any gap."]}}